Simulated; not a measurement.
{"formula": "NaLiPtF6", "space_group": "P-31c", "property": "refractive index and optical absorption", "method": {"name": "r²SCAN by independent particles, moved to HSE06's gap, without excitons, local fields, phonons or spin–orbit coupling", "program": "dft", "known_error": "In our tests on 54 crystals with direct gaps over 1.2 eV, it missed the refractive index measured below the gap by 3% on average, while Abbe numbers were about a quarter too high, and absorption near the edge was often only half the measured."}, "notes": ["If p, d or f levels of Pt form a band edge, spin–orbit coupling mixes them, which can brighten a weak or forbidden transition, though not one that parity forbids.", "If this gap lies between the filled and the empty d levels of Pt, excitations within that shell can absorb light far below it.", "The onsets share the error of HSE06's gap. We have no test on such crystals, and in our tests on nine compounds of Pd, Pt or Ir without moments, none an oxide, fluoride or chloride, HSE06 missed the measured gap by 0.3 eV on average, either way.", "Coordinates of k are in the reciprocal axes of the conventional cell.", "The remaining notes are on the crystal's structure and ground state.", "In our tests on compounds of Rh, Ir, Pd, Pt or Au with oxygen or a halogen, the gap in r²SCAN was typically 30 to 50% narrower than HSE06's, which may itself be too wide.", "With spin–orbit coupling a gap in r²SCAN is usually too narrow, so it needn't be nearer the real one than the gap without."], "caution": "Some of these results are doubtful; see the notes after them.", "structure": {"cell": {"a": 5.401, "c": 8.665}, "sites": [["Na", "2c", "1/3", "2/3", 0.25], ["Li", "2b", 0, 0, 0], ["Pt", "2d", "2/3", "1/3", 0.25], ["F", "12i", 0.0396, 0.3605, 0.6249]], "relaxed_in": "r²SCAN", "starting_structure": "a calculated one from the Alexandria database"}, "values": {"refractive_index_at_long_wavelengths": 1.6, "electronic_permittivity": 2.54, "refractive_index_at_589_nm": 1.61, "refractive_index_at_589_nm_by_polarisation": {"across c": 1.62, "along c": 1.6}, "birefringence_at_long_wavelengths": 0.022, "birefringence_at_589_nm": 0.023, "abbe_number": 45, "onset_of_direct_absorption_at_1_per_μm_eV": 4.97, "onset_above_band_gap_eV": 0.08, "onset_of_direct_absorption_at_10_per_μm_eV": 5.12, "direct_absorption_at_589_nm_per_μm": 0, "efficiency_of_an_ideal_solar_cell_0.5_μm_thick_by_direct_absorption_percent": 0.0}, "ground_state": {"method": "r²SCAN", "program": "dft", "energy_above_hull_meV_per_atom": 51, "magnetic_order": "none"}, "notes_on_the_results": {"notes": ["Every transition is moved up by 1.70 eV, which makes the least direct gap 4.88 eV, as in HSE06. That is also its band gap.", "The transition across r²SCAN's least direct gap, at a point near k = (0.5, −0.25, 0.27), is forbidden or nearly so: its Kane energy 2|p|²/m is under 0.01 eV. No transition at that point up to 3.0 eV higher has a mean Kane energy of 1 eV.", "The polarisations' onsets lie close together: their spread, from where one reaches 1 per μm to where all do, is 0.01 eV.", "Up to 12 eV, the mean ε₂, smoothed by 0.1 eV, has peaks of 0.60 at 5.2 eV, 4.3 at 7.8 eV and 10 at 8.9 eV.", "Spin–orbit coupling, which is left out, narrows the least direct gap by 0.17 eV, and may move the onsets by as much."]}, "run_times": {"this_property": ["HSE06 single point with band energies (18 atoms, 24 k-points, bands at 2 k-points): 22 s on 16 vCPUs (Intel Xeon).", "r²SCAN single point with independent-particle optics (18 atoms, 81 k-points, 132 bands, k·p interpolation between the k-points): 77 s on 4 vCPUs (Intel Xeon).", "r²SCAN single point with independent-particle optics (18 atoms, 81 k-points, 1 k-point for the optics, 38 empty bands): 19 s on 4 vCPUs (Intel Xeon).", "Together these used 12 vCPU-minutes."]}}